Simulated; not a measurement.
{"fragment": "Pt(CH2CCH2)", "formula": "PtC3H4", "face": "Pt(111)", "about": "Part of a network of reactions for the thermal atomic layer deposition of Pt on itself. The slab was cut from the crystal at rev-vdW-DF2's lattice (a = 3.954 Å), and is 6.8 Å thick, with its lowest 50% of atoms held. In rev-vdW-DF2's tests of this slab with Cl, CO and an adatom, a finer k-mesh than the energies' moved an energy of adsorption by up to 0.02 eV (1.5%), a wider cell (where the site was the same) by 0.03 eV (1.7%), and more held layers by 0.04 eV (2.7%), where the percentages are of those energies' mean size.", "method": "Plane-wave PAW DFT. rev-vdW-DF2 made the structures and vibrations, from starts that learned potentials proposed, and r²SCAN+rVV10, optB88-vdW and RPBE are single points on those structures. optB88-vdW is close kin to rev-vdW-DF2, so their agreement shows little, and RPBE has no dispersion, so it binds large fragments too weakly. A star marks what is adsorbed. Each fragment is alone in its cell on a clean face, where a film that grows is crowded and rough. Energies are electronic, with no zero-point energy unless they say so. The slab is Pt76, with its lowest 38 atoms held, in a cell of 1.29 nm² by 25 Å, with a dipole correction. Its k-mesh is 2×2 shifted for structures and 3×3 shifted for energies, which are extrapolated from a Gaussian smearing of 0.2 eV. Each energy had a search for lower electronic states. rev-vdW-DF2's also tested for a magnet, and the other methods have spin only where it found one. Free molecules and solids were relaxed in rev-vdW-DF2 too, in cells and meshes of their own, and each method has one cutoff for them and the slab. Atoms count as bonded within 1.22 times the sum of their covalent radii plus 0.1 Å, and hollows of different stacking aren't told apart. Wavenumbers are with the slab held still, so by the reduced mass the stretch of a bond to one of its atoms is too low, by up to about half where that atom is much the lighter.", "search": "The learned potential PET-MAD relaxed 112 starts, which were made by docking it at random sites. It then tried 64 changes to the lowest. Another learned potential relaxed 144 more starts. DFT relaxed 4 of the proposed structures.", "known_errors": ["Against 9 binding energies of H, O and small molecules on Ru, Rh and Ir, derived from measurements, the mean absolute error was 0.33 eV (29% of the mean size) in rev-vdW-DF2, 0.49 (43%) in r²SCAN+rVV10, 0.33 (29%) in optB88-vdW and 0.29 (25%) in RPBE. In rev-vdW-DF2, all of them were too strong. RPBE's error is mostly that of NH₃ and two alkanes, which it binds too weakly or not at all. In rev-vdW-DF2, 7 differences between them of over 0.2 eV (0.61 on average) were 25% off, and 100% had the right sign. So rev-vdW-DF2 missed our pass mark (0.2 eV and 25%, with differences under 50% off and 85% right in sign). Trends between faces are barely tested. No measured case had a halogen, a precursor or a large ligand, or was on Mo or a compound.", "In all 26 whole reactions that were checked against tabulated enthalpies (of metal halides, carbonyls and RuO₄), all four methods put the way from the gaseous precursor to the film too far uphill, by a mean 1.6 to 1.9 eV a molecule (47% to 57% of the mean size). Their spread doesn't show this error, and how it's shared among the steps is unknown.", "A random 75 early fragments were searched again, about three times as hard and from another seed. In rev-vdW-DF2 that found a state over 0.1 eV lower (3% of a mean formation energy) in 6 of them, by at most 0.8 eV. The larger ones among them had had about 50 to 65 starts on PET-MAD, where later ones have 112."], "formation_energy_eV": {"reaction": "Pt(solid) + 3 CH4(g) → Pt(CH2CCH2)* + 4 H2(g)", "rev-vdW-DF2": 3.18, "r²SCAN+rVV10": 3.32, "optB88-vdW": 3.17, "RPBE": 4.19, "range": "1.02 eV, 29% of their mean size (0.15 eV without RPBE)", "signs": "agree"}, "in_rev-vdW-DF2": {"bonded": "Pt to 3 Pt; C to 1 Pt (×2)", "bonds_to_the_slab_Å": {"Pt1–Pt(s)": [2.58, 2.59, 2.73], "C5–Pt(s)": [2.02], "C6–Pt(s)": [2.1]}, "own_bonds_Å": {"Pt1–C2": 2.13, "C2–H3": 1.09, "C2–H4": 1.1, "Pt1–C5": 2.23, "C2–C5": 1.42, "C5–C6": 1.49, "C6–H7": 1.1, "C6–H8": 1.1}, "bader_charge_e": 0.09, "bader_charges_e": {"Pt1": 0.08, "C2": -0.07, "H3": 0.07, "H4": 0.05, "C5": -0.1, "C6": -0.05, "H7": 0.06, "H8": 0.05}, "work_function_eV": {"clean": 5.95, "with_it": 5.21}, "d_band_centre_of_the_bonded_atoms_when_clean_eV": -2.18, "largest_move_of_a_slab_atom_Å": 0.2, "wavenumbers_cm-1": "69 90 131 175 194 259 360 409 432 579 670 728 875 916 1005 1017 1076 1272 1354 1414 2927 2980 2996 3075", "poses_and_their_eV_above_it_on_the_structures_mesh": [["Pt to 3 Pt; C to 1 Pt (×2)", 0.0], ["Pt to 3 Pt; C to 1 Pt (×3)", 0.09], ["Pt to 3 Pt; C to 1 Pt (×3)", 0.33]], "structure_Å": "Pt1 0.00 0.00 1.95; C2 -1.81 0.13 3.08; H3 -2.13 1.18 3.03; H4 -1.72 -0.29 4.09; C5 -2.10 -0.76 2.01; C6 -2.26 -2.23 2.13; H7 -3.21 -2.48 2.64; H8 -1.41 -2.75 2.60; Pt(s) -0.16 -1.53 -0.13; Pt(s) -0.57 1.53 -0.05; Pt(s) 2.01 0.28 0.12; Pt(s) -2.78 -0.24 0.18; Pt(s) -2.45 -3.03 0.19"}, "run_times": ["a search for a fragment's poses with the learned potential PET-MAD (84 atoms): 425 s on 16 vCPUs (AMD EPYC).", "relaxations with a learned potential, and not DFT (84 atoms): 17 s on one shared H100.", "rev-vdW-DF2 relaxation of a slab, 5 runs (76 to 84 atoms): 85 to 1,006 s each on 16 vCPUs (Intel Xeon).", "rev-vdW-DF2 single point on a slab, with a search for lower electronic states, 4 runs (76 to 84 atoms): 26 to 885 s each on 16 vCPUs (AMD EPYC, Intel Xeon).", "r²SCAN+rVV10 single point on a slab, with a search for lower electronic states, 2 runs (76 to 84 atoms): 201 to 272 s each on 16 vCPUs (AMD EPYC).", "optB88-vdW single point on a slab, with a search for lower electronic states, 2 runs (76 to 84 atoms): 106 to 125 s each on 16 vCPUs (AMD EPYC).", "RPBE single point on a slab, with a search for lower electronic states, 2 runs (76 to 84 atoms): 87 to 88 s each on 16 vCPUs (Intel Xeon).", "rev-vdW-DF2 force constants of an adsorbate by finite differences in the DFT code, 2 runs (84 atoms): 601 to 708 s each on 16 vCPUs (AMD EPYC, Intel Xeon)."]}